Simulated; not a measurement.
{"series": "Interstitials at interface 1, in a stack of amorphous HfO₂ between Ru(0001) electrodes, by the element", "what_changes": "the element", "about": "These values are gathered from the members' own records, and the series may have further members that aren't given here. A pair of members is compared in the methods that have both. The methods disagree on it if two put it in opposite orders, each by more than any stated margin, and it's otherwise too close to tell if one is within that margin. Signs are counted likewise. A percentage is null where the mean size is within the margin. Agreement between methods doesn't show that they're right.", "quantities": [{"quantity": "the formation energy at the electrode's Fermi level, with atoms from their elements, in eV", "methods_and_checks": ["Plane-wave PAW DFT, with waves that fade out about a cutoff of 510 eV and end at 561, a shifted 2×2×1 k-mesh and 0.2 eV of Gaussian smearing, extrapolated to none. The meta-GGA r²SCAN relaxed all the atoms, and so did the screened hybrid HSE06 for a defect that was put over 3.5 Å into the oxide. The other values, with the meta-GGA LAK's and the GGA PBEsol's, are single points on r²SCAN's structures. Each functional's last run had a search for lower electronic states, and a free spin unless a note says otherwise. A hybrid gives the oxide the widest gap of these, and is the least suited to the metal. Against 10 measured barriers for electrons, in stacks with stoichiometric interfaces, HSE06 was 1.34 eV off on average (42% of their size), mostly too low. That failed our check, as it did no better between like cases than predicting no change. Against 8 measured barriers for electrons, in stacks with oxidised interfaces, HSE06 was 0.80 eV off on average (25% of their size), mostly too low. That failed our check, as it did no better between like cases than predicting no change. A defect's shift of the barrier had the measured sign in 9 of 9 cases in HSE06, as a median over sites, though 7 of those medians were under 0.1 eV. No formation energy or size of a shift was checked. The cell is neutral, so any charge on the defect comes from the electrodes, whose Fermi level sets it. Every value is for this cell's 10.5 × 10¹³ defects per cm², with no correction to a lone defect. Inside the oxide that density favours smaller charges, lowers a positive defect's levels and raises a negative one's. No value has vibrations or temperature. "], "members": [{"member": "B, 1.5 Å from the electrode's outer plane at interface 1", "note": "With a free spin HSE06 makes a false magnet of this electrode (0.26 μB on its average atom), so its values here have no spin.", "HSE06": -1.35, "LAK": -0.7, "r²SCAN": -1.09, "PBEsol": -1.21}, {"member": "C, 1.0 Å from the electrode's outer plane at interface 1", "note": "The defect's forces on r²SCAN's structure reach 0.6 eV/Å in HSE06, so a relaxation of its own would lower that energy. With a free spin HSE06 makes a false magnet of this electrode (0.26 μB on its average atom), so its values here have no spin.", "HSE06": 0.01, "LAK": 0.45, "r²SCAN": 0.1, "PBEsol": 0.01}, {"member": "Cl, 1.8 Å from the electrode's outer plane at interface 1", "note": "With a free spin HSE06 makes a false magnet of this electrode (0.26 μB on its average atom), so its values here have no spin.", "HSE06": -1.62, "LAK": -1.28, "r²SCAN": -1.66, "PBEsol": -1.83}, {"member": "F, 2.1 Å from the electrode's outer plane at interface 1", "note": "In r²SCAN the bonding also changed over 5 Å from the defect (O113–Hf160, Hf138–O143, Hf98–O143 and O113–Hf146), which is particular to this model, and the bands' shifts include that dipole. Atoms there moved by up to 1.3 Å, so in another cell the energy could differ by half an eV or more. The barrier's shift is this form's, and not the defect's in general. In r²SCAN another form, in which no atom has left its site, is 0.65 eV higher, and at this cell's density shifts it by +0.08 eV instead of −0.08. With a free spin HSE06 makes a false magnet of this electrode (0.26 μB on its average atom), so its values here have no spin. In LAK the spins of far atoms differ from the clean stack's, which adds noise to that energy.", "HSE06": -4.52, "LAK": -4.67, "r²SCAN": -4.66, "PBEsol": -4.3}, {"member": "H, 1.1 Å from the electrode's outer plane at interface 1", "note": "With a free spin HSE06 makes a false magnet of this electrode (0.26 μB on its average atom), so its values here have no spin.", "HSE06": -0.54, "LAK": -0.35, "r²SCAN": -0.5, "PBEsol": -0.68}, {"member": "N, 1.0 Å from the electrode's outer plane at interface 1", "note": "The defect's forces on r²SCAN's structure reach 0.6 eV/Å in HSE06, so a relaxation of its own would lower that energy. With a free spin HSE06 makes a false magnet of this electrode (0.26 μB on its average atom), so its values here have no spin.", "HSE06": -1.38, "LAK": -1.08, "r²SCAN": -1.42, "PBEsol": -1.57}, {"member": "O, 2.2 Å from the electrode's outer plane at interface 1", "note": "In r²SCAN the bonding also changed over 5 Å from the defect (Ru68–O183), which is particular to this model, and the bands' shifts include that dipole. The barrier's shift is this form's, and not the defect's in general. In r²SCAN another form, in which no atom has left its site, is 0.45 eV higher, and at this cell's density shifts it by +0.09 eV instead of −0.06. With a free spin HSE06 makes a false magnet of this electrode (0.26 μB on its average atom), so its values here have no spin. In LAK the spins of far atoms differ from the clean stack's, which adds noise to that energy.", "HSE06": -3.49, "LAK": -3.46, "r²SCAN": -3.65, "PBEsol": -3.62}], "agreement": {"margin": 0.05, "all methods": {"on_each_member's_sign": {"agree": 6, "disagree": 0, "too_close_to_tell": 1}, "on_each_pair's_order": {"agree": 20, "disagree": 0, "too_close_to_tell": 1}}, "LAK against HSE06": {"on_each_member's_sign": {"agree": 6, "disagree": 0, "too_close_to_tell": 1}, "on_each_pair's_order": {"agree": 20, "disagree": 0, "too_close_to_tell": 1}, "mean_difference": 0.257, "mean_absolute_difference_as_percent_of_the_mean_size": 16.3, "mean_absolute_difference_in_changes_between_members_as_percent_of_their_mean_size": 17.1}, "r²SCAN against HSE06": {"on_each_member's_sign": {"agree": 6, "disagree": 0, "too_close_to_tell": 1}, "on_each_pair's_order": {"agree": 20, "disagree": 0, "too_close_to_tell": 1}, "mean_difference": 0.00143, "mean_absolute_difference_as_percent_of_the_mean_size": 6.0, "mean_absolute_difference_in_changes_between_members_as_percent_of_their_mean_size": 9.1}, "PBEsol against HSE06": {"on_each_member's_sign": {"agree": 6, "disagree": 0, "too_close_to_tell": 1}, "on_each_pair's_order": {"agree": 20, "disagree": 0, "too_close_to_tell": 1}, "mean_difference": -0.0443, "mean_absolute_difference_as_percent_of_the_mean_size": 8.0, "mean_absolute_difference_in_changes_between_members_as_percent_of_their_mean_size": 10.6}}}, {"quantity": "the shift of the electron barrier at the nearer interface, in eV", "methods_and_checks": ["Plane-wave PAW DFT, with waves that fade out about a cutoff of 510 eV and end at 561, a shifted 2×2×1 k-mesh and 0.2 eV of Gaussian smearing, extrapolated to none. The meta-GGA r²SCAN relaxed all the atoms, and so did the screened hybrid HSE06 for a defect that was put over 3.5 Å into the oxide. The other values, with the meta-GGA LAK's and the GGA PBEsol's, are single points on r²SCAN's structures. Each functional's last run had a search for lower electronic states, and a free spin unless a note says otherwise. A hybrid gives the oxide the widest gap of these, and is the least suited to the metal. Against 10 measured barriers for electrons, in stacks with stoichiometric interfaces, HSE06 was 1.34 eV off on average (42% of their size), mostly too low. That failed our check, as it did no better between like cases than predicting no change. Against 8 measured barriers for electrons, in stacks with oxidised interfaces, HSE06 was 0.80 eV off on average (25% of their size), mostly too low. That failed our check, as it did no better between like cases than predicting no change. A defect's shift of the barrier had the measured sign in 9 of 9 cases in HSE06, as a median over sites, though 7 of those medians were under 0.1 eV. No formation energy or size of a shift was checked. The cell is neutral, so any charge on the defect comes from the electrodes, whose Fermi level sets it. Every value is for this cell's 10.5 × 10¹³ defects per cm², with no correction to a lone defect. Inside the oxide that density favours smaller charges, lowers a positive defect's levels and raises a negative one's. No value has vibrations or temperature. "], "members": [{"member": "B, 1.5 Å from the electrode's outer plane at interface 1", "note": "With a free spin HSE06 makes a false magnet of this electrode (0.26 μB on its average atom), so its values here have no spin.", "HSE06": -0.18, "LAK": -0.16, "r²SCAN": -0.17, "PBEsol": -0.16}, {"member": "C, 1.0 Å from the electrode's outer plane at interface 1", "note": "The defect's forces on r²SCAN's structure reach 0.6 eV/Å in HSE06, so a relaxation of its own would lower that energy. With a free spin HSE06 makes a false magnet of this electrode (0.26 μB on its average atom), so its values here have no spin.", "HSE06": 0.12, "LAK": 0.11, "r²SCAN": 0.1, "PBEsol": 0.09}, {"member": "Cl, 1.8 Å from the electrode's outer plane at interface 1", "note": "With a free spin HSE06 makes a false magnet of this electrode (0.26 μB on its average atom), so its values here have no spin.", "HSE06": 0.05, "LAK": 0.04, "r²SCAN": 0.04, "PBEsol": 0.02}, {"member": "F, 2.1 Å from the electrode's outer plane at interface 1", "note": "In r²SCAN the bonding also changed over 5 Å from the defect (O113–Hf160, Hf138–O143, Hf98–O143 and O113–Hf146), which is particular to this model, and the bands' shifts include that dipole. Atoms there moved by up to 1.3 Å, so in another cell the energy could differ by half an eV or more. The barrier's shift is this form's, and not the defect's in general. In r²SCAN another form, in which no atom has left its site, is 0.65 eV higher, and at this cell's density shifts it by +0.08 eV instead of −0.08. With a free spin HSE06 makes a false magnet of this electrode (0.26 μB on its average atom), so its values here have no spin. In LAK the spins of far atoms differ from the clean stack's, which adds noise to that energy.", "HSE06": -0.1, "LAK": -0.09, "r²SCAN": -0.08, "PBEsol": -0.08}, {"member": "H, 1.1 Å from the electrode's outer plane at interface 1", "note": "With a free spin HSE06 makes a false magnet of this electrode (0.26 μB on its average atom), so its values here have no spin.", "HSE06": 0.02, "LAK": 0.01, "r²SCAN": 0.01, "PBEsol": 0.01}, {"member": "N, 1.0 Å from the electrode's outer plane at interface 1", "note": "The defect's forces on r²SCAN's structure reach 0.6 eV/Å in HSE06, so a relaxation of its own would lower that energy. With a free spin HSE06 makes a false magnet of this electrode (0.26 μB on its average atom), so its values here have no spin.", "HSE06": 0.06, "LAK": 0.04, "r²SCAN": 0.05, "PBEsol": 0.05}, {"member": "O, 2.2 Å from the electrode's outer plane at interface 1", "note": "In r²SCAN the bonding also changed over 5 Å from the defect (Ru68–O183), which is particular to this model, and the bands' shifts include that dipole. The barrier's shift is this form's, and not the defect's in general. In r²SCAN another form, in which no atom has left its site, is 0.45 eV higher, and at this cell's density shifts it by +0.09 eV instead of −0.06. With a free spin HSE06 makes a false magnet of this electrode (0.26 μB on its average atom), so its values here have no spin. In LAK the spins of far atoms differ from the clean stack's, which adds noise to that energy.", "HSE06": -0.06, "LAK": -0.06, "r²SCAN": -0.06, "PBEsol": -0.07}], "agreement": {"margin": 0.02, "all methods": {"on_each_member's_sign": {"agree": 5, "disagree": 0, "too_close_to_tell": 2}, "on_each_pair's_order": {"agree": 18, "disagree": 0, "too_close_to_tell": 3}}, "LAK against HSE06": {"on_each_member's_sign": {"agree": 6, "disagree": 0, "too_close_to_tell": 1}, "on_each_pair's_order": {"agree": 20, "disagree": 0, "too_close_to_tell": 1}, "mean_difference": -0.00286, "mean_absolute_difference_as_percent_of_the_mean_size": 13.6, "mean_absolute_difference_in_changes_between_members_as_percent_of_their_mean_size": 12.8}, "r²SCAN against HSE06": {"on_each_member's_sign": {"agree": 6, "disagree": 0, "too_close_to_tell": 1}, "on_each_pair's_order": {"agree": 19, "disagree": 0, "too_close_to_tell": 2}, "mean_difference": -0.00286, "mean_absolute_difference_as_percent_of_the_mean_size": 13.6, "mean_absolute_difference_in_changes_between_members_as_percent_of_their_mean_size": 12.8}, "PBEsol against HSE06": {"on_each_member's_sign": {"agree": 5, "disagree": 0, "too_close_to_tell": 2}, "on_each_pair's_order": {"agree": 18, "disagree": 0, "too_close_to_tell": 3}, "mean_difference": -0.00714, "mean_absolute_difference_as_percent_of_the_mean_size": 22.0, "mean_absolute_difference_in_changes_between_members_as_percent_of_their_mean_size": 18.8}}}]}